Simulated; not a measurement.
{"formula": "NiS2", "space_group": "P2_1/c", "property": "Bader charges", "method": {"name": "r²SCAN+rVV10, with Bader's analysis of the density", "program": "our DFT code", "known_error": "In our tests on over 100 crystals, our DFT code's and VASP's mean charges of an element differed by 0.01 e in the median, and by about 0.3 e at most, in perchlorates, where our DFT code's match a calculation with all the electrons."}, "notes": ["A Bader charge is not an oxidation state: in a salt it's usually smaller, and in an alloy it also counts how the atoms share the space.", "Our own script averages the atoms' charges, and gives any maximum of the density on a bond between two like atoms of a non-metal or metalloid to those atoms.", "Electrons between the atoms, as in an electride, count as an atom's unless the density has a maximum there."], "caution": "The crystal's structure or ground state is in some doubt; see the notes after the results.", "structure": {"cell": {"a": 3.913, "b": 5.227, "c": 5.32, "beta": 114.83}, "sites": [["Ni", "2a", 0, 0, 0], ["S", "4e", 0.1593, 0.1171, 0.6713]], "relaxed_in": "r²SCAN+rVV10", "starting_structure": "a calculated one from the Alexandria database"}, "values": {"mean_charges_e": {"Ni": 0.58, "S": -0.29}, "mean_basin_volumes_Å3": {"Ni": 11.5, "S": 18.9}}, "ground_state": {"method": "r²SCAN+rVV10", "program": "our DFT code", "energy_above_hull_meV_per_atom": 109, "magnetic_order": "none"}, "notes_on_the_results": {"notes": ["The remaining notes are on the crystal's structure and ground state.", "The crystal lies 109 meV per atom above another structure of this formula, a measured one (COD 9008392) in space group Pa-3.", "The ground state's bands, in r²SCAN+rVV10, touch or overlap only slightly, and that functional can close a real gap."]}, "run_times": {"this_property": ["Our DFT code, r²SCAN+rVV10 single point with Bader charges (6 atoms, 384 k-points): 24 s on 4 vCPUs (AMD EPYC)."]}}